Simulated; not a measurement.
{"formula": "AgCu2AsS4", "space_group": "I-42m", "property": "point defect", "of": {"defect": "interstitial H"}, "method": {"name": "r²SCAN supercell at one k-point, searched from several starting structures in PBEsol, corrected for its size, and set against HSE06's band edges", "program": "VASP 6.6.1, with our DFT code for the band edges and the permittivity, and pydefect 0.10.1 for the correction", "known_error": "This sort of defect wasn't checked systematically, but donors' levels deeper than 0.1 eV were 0.4 eV from measured ones on average, and anion vacancies' 0.6 eV; formation energies were 0.5 eV off for Schottky and Frenkel pairs, nearly all in halides, and a like calculation of neutral oxygen vacancies was 0.8 eV off."}, "notes": ["H₂ is taken as no richer than at 1000 K and 1 bar, and all else is at 0 K. Steam and hydrogen's other gaseous compounds are counted only as solids at 0 K, so in a crystal that hydrogen reduces easily the true formation energy is higher.", "Only its likeliest places were calculated, so a lower one may have been missed. Only the nearest neighbours are listed, so longer bonds may be left out.", "The remaining notes are on the crystal's structure and ground state.", "r²SCAN puts Cu's and Ag's filled d levels too high, so such a compound's gap is typically 0.6 to 1.1 eV too narrow, and can close."], "caution": "Some of these results are doubtful; see the notes after them.", "values": {"host_band_gap_eV": 1.2, "stable_charges": [1, -1], "further_charges_may_be_stable": true, "transition_levels": [{"charges": "+1/-1", "above_valence_band_eV": 0.66, "below_conduction_band_eV": 0.53}], "formation_energy_with_fermi_level_at_valence_band_top_eV": {"+1": 1.03, "0": 1.73, "-1": 2.36}, "formation_energy_with_fermi_level_in_mid_gap_eV": 1.63, "growth_for_these_energies": {"favours_the_defect": "most", "chemical_potentials_from_elements_at_0_K_eV": {"H": -0.71}, "in_equilibrium_with": ["H₂ gas at 1000 K and 1 bar"]}}, "structure": {"cell": {"a": 5.53, "c": 10.172}, "sites": [["Ag", "2a", 0, 0, 0], ["Cu", "4d", 0, 0.5, 0.25], ["As", "2b", 0, 0, 0.5], ["S", "8i", 0.2265, 0.2265, 0.3661]], "relaxed_in": "r²SCAN", "starting_structure": "a calculated one from the Alexandria database"}, "ground_state": {"method": "r²SCAN", "program": "our DFT code", "energy_above_hull_meV_per_atom": 21, "magnetic_order": "none"}, "notes_on_the_results": {"notes": ["Charges from +1 to −1 were calculated, in a supercell of 48 atoms whose images lie 10.1 Å apart. There, at one mean-value k-point, away from Γ, VASP relaxed eleven defect structures with PBEsol, and then, with r²SCAN, the best at each charge that the defect held. A relaxation stops, often at its first step in the second functional, once it is predicted to gain under 4 meV more in the first or 8 meV in the second, and that gain is counted. One that runs out of steps may have up to 50 meV left. The size correction (after Kumagai and Oba) uses a static permittivity of 12.1 to 13.4 by axis, from our DFT code's perturbation theory with r²SCAN. That functional gives this crystal a direct gap of only 0.41 eV, so the permittivity is a rough one, from a coarse k-mesh that avoids the points of high symmetry.", "Aligned by the mean electrostatic potential, HSE06's valence-band top lies 0.59 eV below r²SCAN's, and its conduction-band bottom 0.19 eV above r²SCAN's, whose gap is 0.42 eV with the supercell's settings. Unless it is said below, a deep level stays put while those edges move, so its depth changes by that edge's shift.", "The level (+1/−1) takes more than one electron at once, but there the charge 0 lies 0.04 eV higher, so near that a negative U isn't shown.", "At a charge of +1, it has 1 S at 1.35 Å. At a charge of −1, it has 1 S at 1.37 Å, and one S atom has moved 0.8 Å towards it.", "The following capture's numbers are only for information, and aren't settled, since its level may in truth be shallow. At a charge of −1 the defect can capture a hole from the valence-band top, which frees 0.63 eV. The atoms then rearrange, by 14.4 amu^½ Å in mass-weighted distance, and give 0.10 eV to phonons, so the emission peaks at 0.52 eV. An atom moves by 1.5 Å or more, so that distance is too long if a like site lies nearer. By the forces that set off that motion, the phonons' mean energy is 56 meV, and so the Huang–Rhys factor is 1.9. That makes the band 0.18 eV wide at half its height in the cold, and 0.20 eV at 300 K. The two states' parabolas cross 0.65 eV up, which is the classical barrier to capture without light. Any error in HSE06's gap passes into these energies. This capture is at the level (0/−1), 0.63 eV above the valence-band top and 0.57 eV below the conduction-band bottom. That isn't among the levels above, since the state at a charge of 0 misses being stable by 0.04 eV where it comes nearest. In that state, with one unpaired electron and 40% of the atoms' spin on two S and one As, it has 1 S at 1.35 Å.", "Not every starting structure settled in the search for a distortion that traps an electron at a charge of +1, so a lower state at a charge of 0 may have been missed.", "H is bonded at −1 as it is at +1, so it isn't a hydride there, and the two electrons are on the host."]}, "run_times": {"this_property": ["Our DFT code, r²SCAN single point (8 atoms, 75 k-points): 4 s on 4 vCPUs (AMD EPYC 9R45).", "Our DFT code, HSE06 single point with band energies (8 atoms, 5×5×5 k-mesh, bands at 1 k-point): 59 s on 16 vCPUs (AMD EPYC).", "Our DFT code, r²SCAN single point with band energies (8 atoms, 147 k-points, bands at 4 k-points): 10 s on 4 vCPUs (AMD EPYC).", "Our DFT code, r²SCAN DFPT permittivity and Born charges with their ground state (8 atoms, 75 k-points): 13 min on 4 vCPUs (Intel Xeon Platinum 8488C).", "Our DFT code, r²SCAN DFPT Γ-point phonons with their ground state (8 atoms, 75 k-points): 22 min on 4 vCPUs (Intel Xeon 6975P-C).", "pydefect, finite-size charge corrections, 12 runs: 1 to 4 s each on 4 vCPUs, summing to 26 s.", "Its runs, timed or not, include those on the perfect crystal, and any on an element, but not those behind its hull of competing phases."]}}